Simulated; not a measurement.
{"fragment": "C", "formula": "C", "covered_by": "CO*, 9 in the cell, or 7.8 a nm²", "face": "NiSi₂(111)", "about": "Part of a network of reactions for the thermal atomic layer deposition of NiSi2 on itself. The slab was cut from the crystal at rev-vdW-DF2's lattice (a = 5.437 Å), and is 10.9 Å thick, with its lowest 50% of atoms held and Si outermost. In rev-vdW-DF2 it had the lowest surface energy of 18 endings of 9 low-index faces that aren't polar, each in its smallest cell, at chemical potentials midway between those of the film's equilibria with its two neighbouring solids. In rev-vdW-DF2's tests of this slab with Cl, CO and an adatom, a finer k-mesh than the energies' moved an energy of adsorption by up to 0.02 eV (2.5%), a wider cell (where the site was the same) by 0.009 eV (1.1%), and more held layers by 0.01 eV (1.2%), where the percentages are of those energies' mean size.", "method": "Plane-wave PAW DFT in our DFT code. rev-vdW-DF2 made the structures and vibrations, from starts that learned potentials proposed, and r²SCAN+rVV10, optB88-vdW and RPBE are single points on those structures. optB88-vdW is close kin to rev-vdW-DF2, so their agreement shows little. RPBE has no dispersion, so it binds large fragments too weakly, to the slab and to each other. A star marks what is adsorbed. Energies are electronic, with no zero-point energy unless they say so. PET-MAD ran with D3 dispersion. The slab is Ni36Si72, with its lowest 54 atoms held, in a cell of 1.15 nm² by 27.5 Å, with a dipole correction. Its k-mesh is 2×2 shifted for structures and 3×3 shifted for energies, which are extrapolated from a Gaussian smearing of 0.2 eV. Each energy had a search for lower electronic states. rev-vdW-DF2's also tested for a magnet, and the other methods have spin only where it found one. In a bond or a structure the slab's atoms are marked (s) and the layer's (l), and z is from the slab's highest atom under the layer alone. Atoms count as bonded within 1.22 times the sum of their covalent radii plus 0.1 Å, and hollows of different stacking aren't told apart. Wavenumbers are with the slab held still, so by the reduced mass the stretch of a bond to one of its atoms is too low, by up to about half where that atom is much the lighter. The layer is held still too, so the stretch of a heavy atom's bond to one of its light atoms can be several times too low. The layer's copies are spectators, and whatever the equation names is added to them. Every structure has that same count, which stay whole on the slab but are arranged anew, and its energy is taken against the layer alone, as its own search arranged it, which needn't be the lowest way. What is added can squeeze the spectators into the rest of a small cell, which can cost more than on a wide face at this coverage. Only a metal atom that is added, bare or in a complex, may bond to spectators, and not if one of its ligands is their like. Any other bond to one counts as another species, and so as another step. Whether such a layer would form, or last at a process's temperature, isn't tested here.", "the_layer_alone_in_rev-vdW-DF2": {"copies_by_their_bonds": {"C to 1 Si": 5, "C to 1 Ni and 1 Si": 4}}, "known_errors": ["Against 9 binding energies of H, O and small molecules on Ru, Rh and Ir, derived from measurements, the mean absolute error was 0.33 eV (29% of the mean size) in rev-vdW-DF2, 0.49 (43%) in r²SCAN+rVV10, 0.33 (29%) in optB88-vdW and 0.29 (25%) in RPBE. In rev-vdW-DF2, all of them were too strong. RPBE's error is mostly that of NH₃ and two alkanes, which it binds too weakly or not at all. In rev-vdW-DF2, 7 differences between them of over 0.2 eV (0.61 on average) were 25% off, and 100% had the right sign. So rev-vdW-DF2 missed our pass mark (0.2 eV and 25%, with differences under 50% off and 85% right in sign). Trends between faces are barely tested. No measured case had a halogen, a precursor or a large ligand, or was on Mo or a compound.", "That check is of clean faces. Among spectators only two values were checked, water's binding among O on Ru and CO's barrier to burning among O on Rh (with 0.44 of a layer, against the measured 0.5), and the mean absolute error was 0.18 eV (20% of the mean size) in rev-vdW-DF2, 0.33 (37%) in r²SCAN+rVV10, 0.18 (21%) in optB88-vdW and 0.27 (30%) in RPBE. These are too few for a pass.", "A lower arrangement may exist. A fragment that is no step's reactant has seldom had such a start.", "Of 161 random states and tops on covered faces, a search twice as long from another seed found one lower by over 0.1 eV for 29 (18%), by 1.12 eV at most, and only a higher one for 25. It found one for 1 of the 2 that had none.", "In 14 random cases with no spin in the narrower cells, VASP's r²SCAN+rVV10 gave the saddles' heights over their two ends within 0.008 eV of this program's on average (1.0% of their mean size), and 0.04 eV at worst."], "search": "The learned potential PET-MAD relaxed 121 starts, and then 64 changes to the lowest. Some were set aside, as it bonded to a spectator (61 starts); two spectators came within bonding distance (21 starts); a spectator rose out of contact with the slab (15 starts). Another learned potential relaxed the lowest again. DFT relaxed 5 of the proposed structures.", "reaction": "CH4(g) → C* + 2 H2(g)", "its_energy_eV": {"covered": {"rev-vdW-DF2": 2.43, "r²SCAN+rVV10": 2.81, "optB88-vdW": 2.23, "RPBE": 2.97, "range": "0.74 eV, 28% of their mean size (0.58 eV without RPBE)", "signs": "agree"}, "clean": {"rev-vdW-DF2": 3.18, "r²SCAN+rVV10": 3.69, "optB88-vdW": 3.05, "RPBE": 3.34}}, "rise_from_the_clean_face_eV": {"rev-vdW-DF2": -0.76, "r²SCAN+rVV10": -0.88, "optB88-vdW": -0.83, "RPBE": -0.37, "range": "0.51 eV, 72% of their mean size (0.12 eV without RPBE)", "signs": "agree"}, "in_rev-vdW-DF2": {"bonded": "C to 1 Ni and 3 Si", "bonded_on_the_clean_face": "C to 1 Ni and 3 Si", "bonds_to_the_slab_Å": {"C1–Si(s)": [1.88, 1.9, 1.91], "C1–Ni(s)": [2.1]}, "bader_charge_e": -2.12, "work_function_eV": {"the_layer_alone": 5.31, "with_it": 5.39}, "wavenumbers_cm-1": "486 598 617", "to_the_nearest_spectators_Å": ["C1–C(l) 3.23", "C1–C(l) 3.38", "C1–C(l) 3.59"], "structure_Å": "C1 0.00 0.00 0.65; Ni(s) -0.45 0.27 -1.38; Si(s) -1.59 -0.95 0.22; Si(s) 1.47 -0.75 -0.25; Si(s) -0.05 1.85 0.20; C(l) -3.23 0.07 0.70; C(l) -1.58 2.99 0.77; C(l) 0.81 -3.50 0.81"}, "doubts": ["Some of these results are doubtful; see the notes after them."], "notes_on_the_results": {"doubts": ["C*, with the layer, moves an atom of the slab by about 1.04 Å, so it doesn't simply lie on the face as that was cut.", "The layer itself may not last. In rev-vdW-DF2 a structure of it in which two copies came within bonding distance lay 0.56 eV lower, and was set aside."]}, "run_times": ["a search for a fragment's layers with the learned potential PET-MAD (144 atoms): 4,482 s on 16 vCPUs (AMD EPYC).", "anneals by molecular dynamics, and relaxations with a learned potential, and not DFT (126 atoms): 130 s on one shared H100.", "relaxations with a learned potential, and not DFT, 2 runs (126 to 127 atoms): 2 to 5 s each on one shared H100.", "rev-vdW-DF2 relaxation of a slab in our DFT code, 10 runs (126 to 127 atoms): 81 to 703 s each on 16 vCPUs (AMD EPYC, Intel Xeon).", "rev-vdW-DF2 single point on a slab in our DFT code, with a search for lower electronic states, 3 runs (126 to 127 atoms): 56 to 1,073 s each on 16 vCPUs (AMD EPYC, Intel Xeon).", "a search for a fragment's poses with the learned potential PET-MAD (109 atoms): 125 s on 16 vCPUs (AMD EPYC).", "a search for a fragment's poses among spectators with the learned potential PET-MAD (127 atoms): 813 s on 16 vCPUs (AMD EPYC).", "r²SCAN+rVV10 single point on a slab in our DFT code, with a search for lower electronic states, 2 runs (126 to 127 atoms): 231 to 286 s each on 16 vCPUs (AMD EPYC).", "optB88-vdW single point on a slab in our DFT code, with a search for lower electronic states, 2 runs (126 to 127 atoms): 91 to 97 s each on 16 vCPUs (AMD EPYC).", "RPBE single point on a slab in our DFT code, with a search for lower electronic states, 2 runs (126 to 127 atoms): 74 to 78 s each on 16 vCPUs (AMD EPYC).", "rev-vdW-DF2 force constants of an adsorbate by finite differences in our DFT code (127 atoms): 165 s on 16 vCPUs (AMD EPYC)."]}